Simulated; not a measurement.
{"step": "Hf(HN(CH3)2)(N(CH3)2)3(NH2)* → Hf(N(CH3)2)3(NH2)* + HN(CH3)2*", "face": "HfN(100)", "about": "Part of a network of reactions for the thermal atomic layer deposition of HfN on itself. The slab was cut from the crystal at rev-vdW-DF2's lattice (a = 4.529 Å), and is 6.9 Å thick, with its lowest 50% of atoms held and Hf and N outermost. In rev-vdW-DF2 it had the lowest surface energy of 6 endings with the film's own formula, of 6 low-index faces that aren't polar, each in its smallest cell. In rev-vdW-DF2's tests of this slab with Cl, CO and an adatom, a finer k-mesh than the energies' moved an energy of adsorption by up to 0.02 eV (1.1%), a wider cell (where the site was the same) by 0.01 eV (0.6%), and more held layers by 0.07 eV (3.0%), where the percentages are of those energies' mean size. Its low work function can bring the program's warning of density in the vacuum, but 7.5 Å more vacuum moved the energies of NH₃, NH₂ and Br by at most 0.001 eV (0.1% of their binding). Vibrations are taken on a rigid slab, so by the reduced mass the stretch of a bond to one of its N, other than H's, can be a quarter or more too low.", "method": "Plane-wave PAW DFT in our DFT code. rev-vdW-DF2 made the structures and vibrations, from starts that learned potentials proposed, and r²SCAN+rVV10, optB88-vdW and RPBE are single points on those structures. optB88-vdW is close kin to rev-vdW-DF2, so their agreement shows little, and RPBE has no dispersion, so it binds large fragments too weakly. A star marks what is adsorbed. Each fragment is alone in its cell on a clean face, where a film that grows is crowded and rough. Energies are electronic, with no zero-point energy unless they say so. The slab is Hf60N60, with its lowest 60 atoms held, in a cell of 1.54 nm² by 27.5 Å, with a dipole correction. Its k-mesh is 2×2 shifted for structures and 3×3 shifted for energies, which are extrapolated from a Gaussian smearing of 0.2 eV. Each energy had a search for lower electronic states. rev-vdW-DF2's also tested for a magnet, and the other methods have spin only where it found one. Wavenumbers are with the slab held still, so by the reduced mass the stretch of a bond to one of its atoms is too low, by up to about half where that atom is much the lighter. Reactants and products are each at their lowest found, and apart, from runs that aren't among those timed here. Atoms count as bonded within 1.22 times the sum of their covalent radii plus 0.1 Å, and hollows of different stacking aren't told apart.", "search": "The learned potential PET-MAD began 54 scans and 120 guesses with the bonds half made, and refined the lowest, which it also tried at 72 other places. Another learned potential climbed from 32 copies of the lowest tops. DFT tried 2 of the lowest paths, and a lower one may exist. Moves between sites and conformers are taken to be faster than the step. One calculator jumped between all these structures, which is the likely cause of any warning on its trajectory's energy. This is a second and harder search, whose top is given in place of the first one's.", "known_errors": ["Against 15 barriers of small molecules on Ru, Rh, Ir and NiAl, derived from measurements (three are those of functionals that match molecular beams, one of them RPBE), the mean absolute error was 0.41 eV (46% of the mean size) in rev-vdW-DF2, 0.50 (55%) in r²SCAN+rVV10, 0.35 (39%) in optB88-vdW and 0.16 (18%) in RPBE. On average rev-vdW-DF2 put the 7 from the gas 0.56 eV (77%) too low, the 5 splittings on the surface 0.29 eV (31%) too low and the 3 recombinations 0.28 eV (22%) too high. In rev-vdW-DF2, 29 differences between them of over 0.2 eV (0.87 on average) were 58% off, and 86% had the right sign. So rev-vdW-DF2 missed our pass mark (0.2 eV and 25%, with differences under 50% off and 85% right in sign). RPBE met it. Trends between faces are barely tested. No measured case had a halogen, a precursor or a large ligand, or was on Mo or a silicide.", "In all 26 whole reactions that were checked against tabulated enthalpies (of metal halides, carbonyls and RuO₄), all four methods put the way from the gaseous precursor to the film too far uphill, by a mean 1.6 to 1.9 eV a molecule (47% to 57% of the mean size). Their spread doesn't show this error, and how it's shared among the steps is unknown.", "A random 162 steps were searched again on PET-MAD alone, about three times as hard and from another seed. In rev-vdW-DF2 its top was over 0.1 eV lower (about 14% of a typical barrier) in 24, and that much higher in 11. Only 10 of the lower ones were converged saddles that lead to the products, and those were at most 0.5 eV lower.", "As a test of the program alone, VASP made r²SCAN+rVV10 single points on the same structures for 1099 steps of smaller fragments without spin. Its barriers differed from our DFT code's by a mean 0.004 eV (0.6% of their mean size), and by at most 0.03."], "outcome": "The top is a saddle that was converged on DFT's forces, with a negative curvature along its mode. DFT relaxations from its two sides gave the structures before and after it. Those could stop at 0.05 eV/Å, so either may be a shelf and no true minimum.", "top_above_the_reactants_eV": {"rev-vdW-DF2": 0.45, "r²SCAN+rVV10": 0.51, "optB88-vdW": 0.46, "RPBE": -0.06, "range": "0.57 eV, 154% of their mean size (0.06 eV without RPBE)"}, "reaction_energy_eV": {"rev-vdW-DF2": -0.73, "r²SCAN+rVV10": -0.78, "optB88-vdW": -0.72, "RPBE": -1.1, "range": "0.38 eV, 46% of their mean size (0.06 eV without RPBE)", "signs": "agree"}, "rates": {"about": "By transition-state theory, at kT/h over the highest in free energy of the top and the two sides, with no tunnelling, diffusion or count of equivalent paths. Where two fragments meet, a constant is per site, and is to be multiplied by both coverages. The adsorbate's atoms vibrate harmonically on a rigid slab, with imaginary modes and those under 50 cm⁻¹ raised to that, which understates the entropy of what is loosely bound.", "°C": [200, 300, 400], "forward": {"rev-vdW-DF2_zero_point_change_to_the_top_eV": -0.05, "rev-vdW-DF2_prefactor_over_the_top_at_300_°C_per_s": "6.5e+12", "log10_rate_constant_per_s": {"rev-vdW-DF2": [8.5, 9.3, 9.8], "r²SCAN+rVV10": [7.9, 8.8, 9.4], "optB88-vdW": [8.3, 9.1, 9.7], "RPBE": [13.0, 13.1, 13.1], "range": [5.1, 4.3, 3.7], "range_without_RPBE": [0.6, 0.5, 0.4]}}, "backward": {"rev-vdW-DF2_zero_point_change_to_the_top_eV": 0.02, "rev-vdW-DF2_prefactor_over_the_top_at_300_°C_per_s": "1.2e+12", "log10_rate_constant_per_s": {"rev-vdW-DF2": [-0.6, 1.6, 3.1], "r²SCAN+rVV10": [-1.7, 0.7, 2.4], "optB88-vdW": [-0.7, 1.5, 3.1], "RPBE": [-0.1, 2.2, 3.7], "range": [1.6, 1.5, 1.3], "range_without_RPBE": [1.1, 0.9, 0.7]}}}, "in_rev-vdW-DF2": {"apart": {"Hf(HN(CH3)2)(N(CH3)2)3(NH2)*": "Hf to 4 Hf and 1 N; N to 1 Hf (×4)", "Hf(N(CH3)2)3(NH2)*": "Hf to 4 Hf and 1 N; N to 1 Hf (×3)", "HN(CH3)2*": "N to 1 Hf"}, "along_the_path": {"before": {"eV_against_the_top_on_the_structures_mesh": -0.42, "parting_Hf1–N6_Å": 2.47, "bonded": "Hf to 4 Hf and 1 N; N to 1 Hf (×4)"}, "top": {"eV_against_the_top_on_the_structures_mesh": 0.0, "parting_Hf1–N6_Å": 3.26, "bonded": "Hf to 4 Hf and 1 N; N to 1 Hf (×3)"}, "after": {"eV_against_the_top_on_the_structures_mesh": -1.13, "parting_Hf1–N6_Å": 5.55, "bonded": "Hf to 4 Hf and 1 N; N to 1 Hf (×4)"}}, "at_the_top": {"bonds_to_the_slab_Å": {"Hf1–N(s)": [2.18], "Hf1–Hf(s)": [3.21, 3.24, 3.24, 3.3], "N16–Hf(s)": [2.32], "N34–Hf(s)": [2.34], "N39–Hf(s)": [2.26]}, "own_bonds_Å": {"C2–N6": 1.46, "N6–C8": 1.46, "Hf1–N16": 2.32, "C12–N16": 1.47, "N16–C17": 1.47, "Hf1–N25": 2.12, "C21–N25": 1.45, "N25–C26": 1.45, "Hf1–N34": 2.35, "C30–N34": 1.47, "N34–C35": 1.47, "Hf1–N39": 2.24}, "bader_charge_e": -0.67, "bader_charges_e": {"Hf1": 2.08, "C2": 0.34, "N6": -0.97, "C8": 0.33, "C12": 0.3, "N16": -1.2, "C17": 0.31, "C21": 0.34, "N25": -1.16, "C26": 0.33, "C30": 0.31, "N34": -1.2, "C35": 0.3, "N39": -1.3}, "work_function_eV": {"clean": 2.87, "with_it": 2.22}, "d_band_centre_of_the_bonded_atoms_when_clean_eV": 1.44, "largest_move_of_a_slab_atom_Å": 0.15, "wavenumbers_cm-1": "22i 51 54 59 71 76 91 97 105 112 123 129 157 167 182 187 190 215 230 233 242 246 253 256 265 276 287 296 308 329 331 338 346 368 395 399 404 421 443 472 484 500 506 581 640 814 896 901 929 937 1002 1018 1019 1033 1059 1060 1062 1066 1084 1085 1107 1109 1110 1122 1124 1154 1192 1192 1210 1228 1358 1360 1369 1385 1387 1393 1394 1407 1410 1411 1414 1417 1420 1424 1431 1437 1437 1444 1445 1452 1457 1459 1462 1465 1471 1515 2739 2760 2767 2794 2801 2812 2826 2848 2861 2865 2866 2878 2879 2888 2935 2963 2965 3008 3010 3020 3027 3031 3031 3055 3368 3408 3436", "structure_Å": "Hf1 0.00 0.00 2.27; C2 -0.85 2.20 5.86; H3 -1.15 2.21 6.93; H4 0.12 2.69 5.77; H5 -1.60 2.78 5.31; N6 -0.78 0.84 5.32; H7 0.03 0.37 5.73; C8 -1.98 0.08 5.68; H9 -1.87 -0.97 5.40; H10 -2.85 0.49 5.13; H11 -2.22 0.13 6.76; C12 2.33 2.10 2.94; H13 2.94 1.27 2.57; H14 2.27 2.02 4.04; H15 2.86 3.05 2.71; N16 0.99 2.09 2.32; C17 0.34 3.32 2.77; H18 -0.69 3.41 2.40; H19 0.90 4.22 2.40; H20 0.34 3.41 3.87; C21 1.22 -1.56 4.74; H22 1.77 -1.03 5.55; H23 0.15 -1.55 4.99; H24 1.55 -2.62 4.79; N25 1.47 -0.98 3.44; C26 2.87 -1.21 3.13; H27 3.16 -0.74 2.17; H28 3.55 -0.77 3.90; H29 3.12 -2.29 3.05; C30 -2.74 -2.00 2.80; H31 -2.81 -2.07 3.90; H32 -3.33 -1.14 2.46; H33 -3.24 -2.92 2.41; N34 -1.35 -1.93 2.33; C35 -0.70 -3.16 2.83; H36 -0.81 -3.26 3.93; H37 -1.20 -4.06 2.40; H38 0.36 -3.17 2.57; N39 -1.95 1.10 2.26; H40 -1.89 1.99 2.76; H41 -2.74 0.60 2.68; Hf(s) -2.06 1.23 0.01; Hf(s) 1.10 1.99 0.00; Hf(s) -1.25 -1.92 -0.01; Hf(s) 1.91 -1.15 -0.08; N(s) -0.09 0.04 0.09"}}, "notes": ["Whatever has over nine atoms other than H is in a wider cell than the rest. Each energy is taken against its own cell's clean slab.", "In RPBE the top lies below the reactants or the products, so the barrier is only the rise to the higher of those."], "run_times": ["a search for a fragment's poses with the learned potential PET-MAD (161 atoms): 9,517 s on 16 vCPUs (AMD EPYC 9755).", "a search for a step's saddles with the learned potential PET-MAD (161 atoms): 6,118 s on 16 vCPUs (Intel Xeon Platinum 8488C).", "rev-vdW-DF2 search for a saddle and its ends in our DFT code, with the learned potential PET-MAD choosing the steps, 2 runs (161 atoms): 1,238 to 5,055 s each on 16 vCPUs (Intel Xeon 6975P-C).", "rev-vdW-DF2 relaxation of a slab in our DFT code (120 atoms): 125 s on 16 vCPUs (AMD EPYC).", "a run of our DFT code that needed more memory, 2 runs (120 to 161 atoms): 345 to 596 s each on 16 vCPUs (AMD EPYC, Intel Xeon Platinum 8488C).", "rev-vdW-DF2 single point on a slab in our DFT code, with a search for lower electronic states, 2 runs (120 to 161 atoms): 1,102 to 1,660 s each on 32 vCPUs (AMD EPYC 9755, Intel Xeon).", "r²SCAN+rVV10 single point on a slab in our DFT code, with a search for lower electronic states, 2 runs (120 to 161 atoms): 994 to 1,103 s each on 16 vCPUs (AMD EPYC 9755, Intel Xeon).", "optB88-vdW single point on a slab in our DFT code, with a search for lower electronic states, 2 runs (120 to 161 atoms): 323 to 581 s each on 16 vCPUs (AMD EPYC 9755, Intel Xeon).", "RPBE single point on a slab in our DFT code, with a search for lower electronic states, 2 runs (120 to 161 atoms): 226 to 444 s each on 16 vCPUs (AMD EPYC 9755, Intel Xeon).", "rev-vdW-DF2 single point on a slab in our DFT code, with a search for lower electronic states (120 atoms): 122 s on 16 vCPUs (AMD EPYC).", "searches for saddles and their ends with a learned potential, and not DFT (161 atoms): 55 s on one shared H100.", "rev-vdW-DF2 force constants of an adsorbate by finite differences in our DFT code, 7 runs (161 atoms): 2,383 to 3,983 s each on 16 vCPUs (AMD EPYC 9755, Intel Xeon 6975P-C, Intel Xeon Platinum 8488C)."]}